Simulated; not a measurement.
{"formula": "GaS", "space_group": "P6_3/mmc", "property": "the elastic constants, and the bulk, shear and Young's moduli", "method": {"name": "small strains, starting from the crystal as relaxed in optB86b-vdW", "program": "VASP 6.6.1", "run_in": "optB86b-vdW", "as_run": ["VASP strained the relaxed crystal, in optB86b-vdW."], "by_quantity": ["bulk modulus: optB86b-vdW, Hill's mean"], "in_general": "The cell is strained slightly along each independent direction, its atoms are relaxed, and the elastic constants are read from the stresses, in the ground state's own method and magnetic order. The moduli are Hill's means for a dense polycrystal at 0 K. They say how a perfect crystal gives at first, and nothing of when it yields or breaks. Our DFT code, VASP or ABINIT gives the forces and stresses, and our own scripts fit the constants to them. Outside our DFT code they also relax the atoms, and they correct VASP's stress for its cutoff."}, "notes": ["VASP strained the relaxed crystal, in optB86b-vdW."], "caution": "Some of these results are doubtful; see the notes after them.", "values": {"bulk_modulus_in_GPa": 34, "shear_modulus_in_GPa": 22, "Young's_modulus_in_GPa": 54}, "structure": {"cell": {"a": 3.603, "c": 15.567}, "sites": [["Ga", "4f", "1/3", "2/3", 0.1712], ["S", "4f", "1/3", "2/3", 0.601]], "relaxed_in": "optB86b-vdW", "starting_structure": "a measured one from the Crystallography Open Database"}, "notes_on_the_results": {"notes": ["Elastic constants in GPa (atoms relaxed under strains of about 1%, x along a and y in the plane of a and b): C₁₁ = 110, C₁₂ = 28.7, C₁₃ = 10.3, C₃₃ = 37.2, C₄₄ = 10.3.", "A polycrystal, by Hill's mean: bulk modulus 34.2 GPa, shear modulus 21.7 GPa, Young's modulus 53.7 GPa, Poisson's ratio 0.24. The crystal is so anisotropic that the mean is only a rough guide, since Reuss's and Voigt's bounds put the bulk modulus between 28.8 and 39.6 GPa and the shear modulus between 17.1 and 26.2 GPa."]}, "run_times": {"this_calculation": ["The learned potential PET-OMat, finite-difference Hessian to precondition DFT's relaxation, 5 runs (8 atoms): 10 to 14 s each on 4 vCPUs (AMD EPYC), summing to 58 s.", "VASP, optB86b-vdW relaxation in a fixed cell for the elastic constants, 5 runs (8 atoms, 128 k-points): from 31 s (1 step) to 4.1 min (3 steps) on 16 vCPUs, summing to 10 min.", "Together these used 2.8 vCPU-hours."]}}